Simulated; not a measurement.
{"formula": "AgInMo2O8", "space_group": "P-3m1", "property": "surface energy and band edges", "of": {"face": "(1 0 -1 1)", "termination": "half a plane of Ag, with O at 0.14 Å beneath it as cut"}, "method": {"name": "r²SCAN on a slab, with HSE06 for the band edges that are marked so", "program": "dft", "known_error": "In our tests on ten faces, ionisation energies were on average 0.4 eV off in HSE06 and 0.8 in r²SCAN, and up to 1.1 and 1.7 too low (MgO), and seven faces' affinities 0.3 and 0.4 eV off on average, and up to 0.9 and 1.2; the surface energy is untested."}, "notes": ["The band edges are the crystal's own, and leave out the face's states in the gap.", "The cut leaves half of one plane on each side, and a face that ends in a whole plane can have very different values.", "The cut breaks 6.2 Ag–O (2.55 Å) and 4.2 In–O (2.13 Å) bonds per nm², for the two new faces together.", "The slab is bare and stoichiometric. A learned potential (PET-OMat) chose its cut and starting positions, from which r²SCAN relaxed it, with its middle held. A reconstruction may have been missed.", "The remaining notes are on the crystal's structure and ground state.", "r²SCAN puts Cu's and Ag's filled d levels too high, so such a compound's gap is typically 0.8 to 1.5 eV too narrow, and can close."], "caution": "Some of these results are doubtful; see the notes after them.", "values": {"surface_energy_J_per_m2": null, "ionisation_energy_eV": 7.43, "electron_affinity_eV": 3.99, "ionisation_energy_hse06_eV": 8.37, "electron_affinity_hse06_eV": 3.67, "gap_at_face_eV": 3.24, "filled_surface_states_above_valence_top_eV": 0.2, "tensile_surface_stress_averaged_over_directions_N_per_m": 0.4, "outer_atoms_move_out_from_slab_middle_A": {"Ag": -0.52}}, "structure": {"cell": {"a": 5.83, "c": 6.509}, "sites": [["Ag", "1a", 0, 0, 0], ["In", "1b", 0, 0, 0.5], ["Mo", "2d", "1/3", "2/3", 0.21], ["O", "2d", "1/3", "2/3", 0.9472], ["O", "6i", 0.1653, 0.8347, 0.2959]], "relaxed_in": "r²SCAN", "starting_structure": "a calculated one from the Alexandria database", "slab": {"atoms": 120, "thickness_A": 19.9, "surface_cell": {"a": 8.74, "b": 11.66, "gamma": 109.5}}}, "ground_state": {"method": "r²SCAN", "program": "dft", "energy_above_hull_meV_per_atom": 27, "magnetic_order": "none"}, "notes_on_the_results": {"notes": ["Relaxed in a learned potential, the crystal would itself distort in this face's cell. That may have lowered the surface energy by up to 0.05 J/m², so it isn't given as a value. The slab's free planes may have distorted too, so its other values are less sure.", "Relaxing moves O atoms by up to 1.4 Å, so the values are of a face that has rearranged, and may no longer end as it was cut.", "The remaining notes are on the crystal's structure and ground state.", "Another structure of this formula, one from the Materials Project in space group C2, lies 7 meV per atom below the crystal."]}, "run_times": {"this_property": ["The learned potential PET-OMat, first guess at the structure, which DFT may not use (12 atoms): 10 s on 4 vCPUs (AMD EPYC).", "The learned potential PET-OMat, screening and relaxations of candidate slabs, 4 runs (at most 128 atoms): from 83 s (1 face) to 12 min (12 faces) on 16 vCPUs, summing to 20 min.", "r²SCAN relaxation in a fixed cell, 4 runs (cell with vacuum): from 30 s (72 atoms, 4 k-points, 7 steps) to 99 s (120 atoms, 4 k-points, 7 steps) on 16 vCPUs, summing to 4.0 min.", "r²SCAN single point, 10 runs: from 14 s (12 atoms, 10×10×10 k-mesh) to 14 min (108 atoms, 40 k-points, cell with vacuum) on 16 vCPUs, summing to 25 min.", "r²SCAN single point, 6 runs: from 8 s (12 atoms, 4×4×4 k-mesh) to 78 s (36 atoms, 16 k-points, cell with vacuum) on 4 vCPUs (Intel Xeon), summing to 3.5 min.", "r²SCAN single point with band energies, 2 runs (cell with vacuum): 2.8 min (72 atoms, 8 k-points, bands at 18 k-points) and 3.3 min (120 atoms, 6 k-points, bands at 17 k-points) on 16 vCPUs (Intel Xeon).", "r²SCAN single point with band energies, 2 runs (12 atoms, bands at 1 k-point): 7 s (36 k-points) and 8 s (48 k-points) on 4 vCPUs (Intel Xeon).", "HSE06 single point with band energies (12 atoms, 36 k-points, bands at 1 k-point): 15 s on 16 vCPUs (Intel Xeon).", "HSE06 single point, 2 runs (cell with vacuum): 59 s (48 atoms, 3 k-points) and 4.8 min (72 atoms, 4 k-points) on 16 vCPUs (Intel Xeon).", "Together these used 17 vCPU-hours.", "These runs were for 4 cuts of its faces together."]}}